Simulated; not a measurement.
{"formula": "Cu6TaVS8", "space_group": "P-4m2", "property": "second-order optical susceptibility", "method": {"name": "r²SCAN perturbation theory to third order, for the electrons at low frequency with the ions held", "program": "The DFT code, with our own scripts for the figures over directions", "known_error": "In our tests on CdTe, ZnGeP₂, GaAs and ZnO, whose gaps in r²SCAN are under 1.5 eV, the largest entries were 1.2, 1.2, 1.35 and 3.2 times those measured with infrared light (ZnO's by Zu et al., arXiv:2304.14532), and a smaller entry was far rougher."}, "notes": ["The response has local fields but no excitons, and keeps r²SCAN's own gap, which is about 1.4 eV on its k-mesh, though a mesh can miss the band edges.", "d is half of χ⁽²⁾, in Voigt's notation with x, y and z along a, b and c. Symmetry, and Kleinman's at low frequency, gives the entries that aren't listed, and all change sign in the inverted crystal.", "A powder's d is Kurtz and Perry's root mean square over orientations, which ignores phase matching. The largest d is a size, without its sign.", "Miller's ratio is the powder's d over the cube of the mean linear susceptibility.", "Copper's filled 3d levels lie too high in r²SCAN, which often makes the gap far too narrow, so the electrons' response may be several times too large.", "A direction in square brackets is a lattice vector's.", "The values leave out spin–orbit coupling.", "The remaining notes are on the crystal's structure and ground state.", "r²SCAN puts Cu's and Ag's filled d levels too high, so such a compound's gap is typically 0.6 to 1.1 eV too narrow, and can close."], "structure": {"cell": {"a": 7.685, "c": 5.438}, "sites": [["Cu", "1a", 0, 0, 0], ["Cu", "1b", 0.5, 0.5, 0], ["Cu", "4i", 0.2461, 0.2461, 0.5], ["Ta", "1c", 0.5, 0.5, 0.5], ["V", "1d", 0, 0, 0.5], ["S", "4j", 0.2336, 0, 0.2647], ["S", "4k", 0.2546, 0.5, 0.2562]], "relaxed_in": "r²SCAN", "starting_structure": "a calculated one from the Materials Project"}, "values": {"powder_d_pm_per_V": 4.3, "largest_d_with_pump_and_harmonic_polarised_alike_pm_per_V": 5.88, "light_polarised_for_that_d": "along [101]", "d_pm_per_V": {"d31": -5.09}, "refractive_indices_for_light_polarised": {"across c": 2.507, "along c": 2.511}, "miller_ratio_pm_per_V": 0.029}, "ground_state": {"method": "r²SCAN", "program": "dft", "energy_above_hull_meV_per_atom": 0, "magnetic_order": "none"}, "run_times": {"this_property": ["r²SCAN DFPT Raman tensors and χ⁽²⁾ with their ground state (16 atoms, 45 k-points, 96-point k-mesh for the density and further k-points of its own for the field's response): 4.2 min on 16 vCPUs (Intel Xeon)."]}}